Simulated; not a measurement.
{"formula": "NiCoTe2", "space_group": "Ibam", "property": "magnetic moments under pressure", "method": {"name": "r²SCAN+rVV10, from cells of slightly less and more volume with the shape and atoms relaxed, at 0 K", "program": "dft", "known_error": "In our tests of r²SCAN on three strongly magnetic metals, the net moment's fall with pressure was within 12% of the measured one in two of them, but three times too small in YFe₂, and in 29 crystals whose d ln m/d ln V was 1 or more, another meta-GGA found no magnetic order in half, and typically differed by a factor of two in the rest."}, "notes": ["Its molecules, chains or layers are only weakly bound to one another, so the modulus, and any slope per GPa, is rough.", "The values leave out spin–orbit coupling.", "The remaining notes are on the crystal's structure and ground state.", "r²SCAN+rVV10 can give a metal moments that are too large, or that the real one lacks, and can choose the wrong order.", "r²SCAN puts the magnetic metals Cr, Fe and Co too low in energy beside many of their compounds, so this crystal's energy above the hull may be too high."], "caution": "The crystal's structure or ground state is in some doubt; see the notes after the results.", "values": {"log_moment_slope_with_log_volume": 1.03, "hydrostatic_bulk_modulus_GPa": 33.2}, "structure": {"cell": {"a": 5.351, "b": 12.343, "c": 5.203}, "sites": [["Ni", "4a", 0, 0, 0.25], ["Co", "4b", 0.5, 0, 0.25], ["Te", "8j", 0.2521, 0.3633, 0]], "relaxed_in": "r²SCAN+rVV10", "starting_structure": "a calculated one from the Alexandria database"}, "ground_state": {"method": "r²SCAN+rVV10", "program": "dft", "energy_above_hull_meV_per_atom": 113, "magnetic_order": "antiferromagnetic"}, "notes_on_the_results": {"notes": ["With 2% less and more volume (steps of 0.02 in ln V), and the shape and atoms relaxed, in the same magnetic order, the pressure changes by +0.71 and −0.61 GPa, which is a bulk modulus of 33.2 GPa. Each 1% of volume changes a by 0.20%, b by 0.58% and c by 0.21%.", "The integral of the spin density's size, which is 0.67 μB per atom, changes by −2.10% when squeezed and by +2.01% when stretched, so d ln m/d ln V is 1.03.", "The remaining notes are on the crystal's structure and ground state.", "Another structure of this formula, one from the Materials Project in space group P-3m1, lies 10 meV per atom below the crystal.", "Against the structure on which the magnetic orders were first compared, the lowest one's relaxation strains the crystal by up to 3.0%."]}, "run_times": {"this_property": ["r²SCAN+rVV10 relaxation in a fixed cell, 6 runs (16 atoms, 252 k-points, spin-polarised): from 55 s (3 steps) to 72 s (2 steps) on 16 vCPUs (Intel Xeon), summing to 6.0 min."]}}